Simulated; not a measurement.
{"material": "TiAl₂ on AlN(10-10)", "family": "contacts to nitride semiconductors", "design": {"semiconductor": "AlN", "face": "(10-10)", "contact": "TiAl2"}, "name": "TiAl₂ on AlN(10-10)", "semiconductor": "AlN", "semiconductor_face": "(10-10)", "contact": "TiAl2", "contact_structure": "relaxed from COD 1528043", "contact_space_group": "Cmmm", "spin": "none, so any magnetic order is left out", "terminating_element": null, "segregated_element": null, "method": "Periodic cells of alternating semiconductor and contact, each with two interfaces and its own orientation of the contact, which takes the strain. The learned potential PET-MAD chose each cell's endings and arrangement. Our DFT code then relaxed all but the semiconductor's middle in r²SCAN (PAW, 480 eV). A barrier joins r²SCAN's Fermi level to the bulk's HSE06 band edges through the electrostatic potential in that middle, with spin–orbit coupling in the valence edge. It and the interface energy are means of the cell's two interfaces. The interface energy is against the bulk semiconductor and the strained contact, whose strain energy is the learned potential's, at the chemical potentials given, which are in the middle of any range that is left free, and against the pure element for any added atoms. That with no reservoir has each cell at the potentials that favour it least, of those that the two crystals allow. A relaxation has settled once its forces are under 0.12 eV/Å and the next step promises under 0.03 eV, or once they are under 0.35 eV/Å and two steps have gained under 0.03 eV.", "check_against_measurements": {"summary": "This method failed its comparison with measurements on such contacts. Against published electron barriers of 13 contacts on GaN and AlN, it was 1.16 eV off (root mean square), though studies of n-type and p-type layers differ by more than that among themselves. Within one study, the difference between two contacts was 1.00 eV off, which is worse than the 0.42 eV of predicting none. AlGaN₂, BN, most compounds and interface energies are unchecked. That comparison came before the search was made to favour stoichiometric faces, and a rerun of most of its cases was still worse than predicting none. The calculated gaps of GaN and AlN are 3.15 and 5.61 eV, against a measured 3.43 (Liu et al., MRS Proceedings) and 6.02 (Physical Review B 82, 075208, 2010). So these values are this method's, and aren't known to be a real contact's.", "properties": {}}, "notes": ["with one cell, the barrier is that of the arrangement found, and another search could give a different one", "every interface is clean and at 0 K; the search lets the outer 3 to 4 Å of each crystal mix, which for a reactive metal can take up most or all of the contact, as that may be only 11 Å thick", "the search is short and can miss the lowest arrangement, and the barriers have no image lowering or band bending", "the k-mesh is shifted to leave out the zone's centre, so states at a band's very edge aren't sampled; a negative barrier means that the Fermi level lies in the band, and its size is rough", "VASP supplied the band edges' small steps from the k-mesh to the true extrema, and the spin–orbit shift", "in choosing the cells, any more or less N than a stoichiometric face has was priced at whichever end of the semiconductor's range of chemical potentials favours it least"], "electron_barrier_eV": 2.31, "hole_barrier_eV": 3.3, "hse06_band_gap_eV": 5.61, "interface_energy_J_per_m2": 2.14, "interface_energy_with_no_reservoir_J_per_m2": 2.51, "values_are": "means over the cells", "cells_without_a_result": 0, "barrier_standard_error_eV": 0.27, "barrier_standard_error_is": "from the 0.27 eV by which such a contact's cells usually scatter", "chemical_potentials_against_the_elements_eV": {"Al": -0.36, "N": -2.91, "Ti": -0.71}, "cells": [{"contact_face": "(010)", "contact_strains_percent": [5.4, -6.1], "area_angstrom2": 61.8, "formula": "Al112N72Ti16", "electron_barrier_eV": 2.31, "hole_barrier_eV": 3.3, "interface_energy_J_per_m2": 2.14, "k_mesh": [4, 4, 1], "largest_force_eV_per_angstrom": 0.081, "relaxation_settled": true, "thickest_mixed_layer_angstrom": 0.0, "contact_atoms": 56, "contact_atoms_over_3.6_angstrom_from_the_semiconductors": 40, "structure_from_the_learned_potential": {"lattice_angstrom": [[3.106, 4.974, 0.0], [-9.318, 4.974, 0.0], [3.109, -0.001, 39.148]], "species": ["Al", "Al", "Al", "Al", "Ti", "Ti", "Ti", "Ti", "Al", "Al", "Al", "Al", "Al", "Al", "Al", "Al", "N", "N", "N", "N", "Al", "Al", "Al", "Al", "Al", "Al", "Al", "Al", "N", "N", "N", "N", "N", "N", "N", "N", "Al", "Al", "Al", "Al", "N", "N", "N", "N", "Al", "Al", "Al", "Al", "Al", "N", "Al", "N", "Al", "N", "Al", "N", "Al", "N", "Al", "N", "Al", "N", "Al", "N", "Al", "N", "Al", "N", "Al", "N", "Al", "N", "Al", "N", "Al", "N", "Al", "N", "Al", "N", "Al", "N", "Al", "N", "Al", "N", "Al", "N", "Al", "N", "Al", "N", "Al", "N", "Al", "N", "Al", "N", "Al", "N", "Al", "N", "Al", "N", "Al", "N", "Al", "N", "Al", "N", "Al", "N", "Al", "N", "Al", "N", "Al", "N", "Al", "N", "Al", "N", "Al", "N", "Al", "N", "Al", "N", "Al", "Al", "Al", "Al", "N", "N", "N", "N", "Al", "Al", "Al", "Al", "N", "N", "N", "N", "N", "N", "N", "N", "Al", "Al", "Al", "Al", "Al", "Al", "Al", "Al", "N", "N", "N", "N", "Al", "Al", "Al", "Al", "Al", "Al", "Al", "Al", "Ti", "Ti", "Ti", "Ti", "Al", "Al", "Al", "Al", "Al", "Al", "Al", "Al", "Ti", "Ti", "Ti", "Ti", "Al", "Al", "Al", "Al", "Al", "Al", "Al", "Al", "Ti", "Ti", "Ti", "Ti", "Al", "Al", "Al", "Al"], "cartesian_positions_angstrom": [[0.013, 0.414, -15.676], [-5.483, 6.582, -15.648], [-0.703, 4.189, -15.61], [-4.65, 2.906, -15.488], [-7.046, 4.018, -15.452], [-2.25, 1.78, -15.445], [-3.091, 5.385, -15.396], [1.564, 2.889, -15.371], [-5.033, 5.073, -13.566], [1.469, 5.073, -13.569], [-7.657, 5.706, -13.552], [-1.147, 5.744, -13.532], [-6.013, 8.049, -13.205], [-2.988, 3.15, -13.172], [-0.161, 2.648, -13.169], [-3.181, 7.618, -13.13], [-6.19, 8.079, -11.264], [-0.025, 3.03, -11.258], [-3.086, 3.138, -11.236], [-3.12, 8.008, -11.231], [3.096, 5.011, -11.196], [-0.013, 4.931, -11.188], [-6.208, 4.946, -11.155], [-3.113, 5.01, -11.113], [-7.753, 7.465, -10.368], [-1.538, 7.472, -10.341], [-1.564, 2.481, -10.321], [-4.677, 7.469, -10.316], [-7.757, 5.576, -10.304], [1.528, 5.57, -10.3], [-1.546, 5.588, -10.289], [-4.668, 5.58, -10.272], [1.553, 3.076, -8.568], [-4.655, 3.083, -8.55], [-1.556, 3.083, -8.545], [-4.661, 8.06, -8.538], [1.55, 4.971, -8.495], [-7.768, 4.981, -8.49], [-1.551, 4.978, -8.48], [-4.66, 4.975, -8.47], [-0.005, 0.598, -7.627], [0.002, 5.57, -7.62], [-6.216, 5.573, -7.618], [-3.105, 5.573, -7.618], [0.002, 2.495, -7.63], [-3.106, 7.471, -7.623], [-6.216, 7.472, -7.625], [-3.105, 2.494, -7.62], [-3.105, 4.986, -5.812], [-3.106, 3.088, -5.84], [0.001, 4.984, -5.814], [0.001, 3.086, -5.845], [-6.213, 4.986, -5.813], [-3.105, 8.062, -5.841], [-0.0, 0.013, -5.818], [-6.213, 8.062, -5.842], [-4.659, 2.501, -4.931], [-1.553, 5.576, -4.931], [-1.553, 2.501, -4.931], [1.553, 5.576, -4.931], [-4.659, 7.475, -4.931], [-4.659, 5.576, -4.931], [1.553, 2.501, -4.931], [-7.765, 5.576, -4.931], [-1.553, 4.988, -3.138], [-1.553, 3.089, -3.138], [1.553, 4.988, -3.138], [1.553, 3.089, -3.138], [-4.659, 4.988, -3.138], [-4.659, 3.089, -3.138], [-7.765, 4.988, -3.138], [-4.659, 8.062, -3.138], [-3.106, 2.501, -2.242], [0.0, 5.576, -2.242], [0.0, 2.501, -2.242], [0.0, 0.602, -2.242], [-3.106, 7.475, -2.242], [-3.106, 5.576, -2.242], [-6.212, 7.475, -2.242], [-6.212, 5.576, -2.242], [0.0, 4.988, -0.448], [0.0, 3.089, -0.448], [0.0, 0.014, -0.448], [-6.212, 8.062, -0.448], [-3.106, 4.988, -0.448], [-3.106, 3.089, -0.448], [-6.212, 4.988, -0.448], [-3.106, 8.062, -0.448], [-1.553, 2.501, 0.448], [1.553, 5.576, 0.448], [1.553, 2.501, 0.448], [-7.765, 5.576, 0.448], [-4.659, 2.501, 0.448], [-1.553, 5.576, 0.448], [-4.659, 7.475, 0.448], [-4.659, 5.576, 0.448], [1.553, 4.988, 2.242], [1.553, 3.089, 2.242], [-7.765, 4.988, 2.242], [-4.659, 8.062, 2.242], [-1.553, 4.988, 2.242], [-1.553, 3.089, 2.242], [-4.659, 4.988, 2.242], [-4.659, 3.089, 2.242], [0.0, 2.501, 3.138], [0.0, 0.602, 3.138], [-6.212, 7.475, 3.138], [-6.212, 5.576, 3.138], [-3.106, 2.501, 3.138], [0.0, 5.576, 3.138], [-3.106, 7.475, 3.138], [-3.106, 5.576, 3.138], [0.0, 0.014, 4.931], [-6.212, 8.062, 4.931], [-6.212, 4.988, 4.931], [-3.106, 8.062, 4.931], [0.0, 4.988, 4.931], [0.0, 3.089, 4.931], [-3.106, 4.988, 4.931], [-3.106, 3.089, 4.931], [1.552, 2.5, 5.813], [-7.764, 5.576, 5.841], [-4.658, 7.474, 5.812], [-4.66, 5.576, 5.84], [-1.553, 2.501, 5.818], [1.551, 5.576, 5.842], [-4.658, 2.498, 5.814], [-1.552, 5.574, 5.845], [-4.657, 4.982, 7.62], [1.55, 4.986, 7.624], [-7.763, 4.986, 7.623], [-1.549, 4.983, 7.63], [-4.656, 8.062, 7.617], [1.552, 3.087, 7.618], [-4.655, 3.085, 7.619], [-1.555, 3.086, 7.626], [-6.211, 7.464, 8.47], [-3.102, 7.466, 8.48], [-0.001, 2.496, 8.49], [-3.106, 2.486, 8.494], [-0.001, 0.601, 8.538], [-3.108, 5.572, 8.544], [-6.207, 5.571, 8.55], [0.002, 5.565, 8.567], [-6.218, 8.068, 10.272], [-3.096, 8.076, 10.288], [-3.127, 3.085, 10.299], [0.013, 3.091, 10.302], [-6.228, 9.958, 10.315], [-3.114, 4.97, 10.321], [-6.193, 4.988, 10.342], [0.015, 4.98, 10.368], [-4.662, 7.502, 11.118], [-7.758, 7.435, 11.155], [-1.562, 7.42, 11.186], [-1.559, 2.528, 11.194], [-7.777, 5.522, 11.23], [-4.636, 5.629, 11.24], [-1.575, 5.519, 11.258], [1.577, 5.596, 11.264], [-7.845, 5.13, 13.125], [-1.713, 5.149, 13.167], [-4.534, 5.645, 13.172], [1.751, 5.56, 13.202], [-5.798, 3.269, 13.531], [0.097, 3.22, 13.548], [-3.19, 2.587, 13.567], [-6.593, 7.566, 13.563], [0.013, 5.373, 15.366], [-4.641, 7.873, 15.379], [-3.796, 4.274, 15.437], [0.715, 1.53, 15.442], [-6.202, 5.397, 15.482], [-2.251, 6.681, 15.606], [2.283, 4.092, 15.648], [-1.541, 2.902, 15.68], [-1.903, 4.794, 17.491], [-5.797, 3.557, 17.463], [-6.596, 7.213, 17.474], [-1.174, 1.013, 17.496], [-3.475, 2.296, 17.685], [-4.24, 6.031, 17.626], [-8.151, 4.746, 17.628], [0.4, 3.502, 17.691], [-3.862, 4.146, 19.568], [-4.639, 7.876, 19.554], [0.796, 1.657, 19.575], [0.019, 5.389, 19.589], [-2.312, 6.63, 19.57], [-6.195, 5.385, 19.557], [2.347, 4.143, 19.574], [-1.536, 2.898, 19.586], [-3.49, 2.259, 21.51], [-4.256, 5.989, 21.453], [-8.132, 4.782, 21.458], [0.421, 3.542, 21.512], [-5.83, 3.501, 21.647], [-6.559, 7.279, 21.653], [-1.136, 1.068, 21.677], [-1.935, 4.727, 21.668]]}, "structure_relaxed_in_r2scan": {"lattice_angstrom": [[3.106, 4.974, 0.0], [-9.318, 4.974, 0.0], [3.107, -0.003, 39.002]], "species": ["Al", "Al", "Al", "Al", "Ti", "Ti", "Ti", "Ti", "Al", "Al", "Al", "Al", "Al", "Al", "Al", "Al", "N", "N", "N", "N", "Al", "Al", "Al", "Al", "Al", "Al", "Al", "Al", "N", "N", "N", "N", "N", "N", "N", "N", "Al", "Al", "Al", "Al", "N", "N", "N", "N", "Al", "Al", "Al", "Al", "Al", "N", "Al", "N", "Al", "N", "Al", "N", "Al", "N", "Al", "N", "Al", "N", "Al", "N", "Al", "N", "Al", "N", "Al", "N", "Al", "N", "Al", "N", "Al", "N", "Al", "N", "Al", "N", "Al", "N", "Al", "N", "Al", "N", "Al", "N", "Al", "N", "Al", "N", "Al", "N", "Al", "N", "Al", "N", "Al", "N", "Al", "N", "Al", "N", "Al", "N", "Al", "N", "Al", "N", "Al", "N", "Al", "N", "Al", "N", "Al", "N", "Al", "N", "Al", "N", "Al", "N", "Al", "N", "Al", "N", "Al", "Al", "Al", "Al", "N", "N", "N", "N", "Al", "Al", "Al", "Al", "N", "N", "N", "N", "N", "N", "N", "N", "Al", "Al", "Al", "Al", "Al", "Al", "Al", "Al", "N", "N", "N", "N", "Al", "Al", "Al", "Al", "Al", "Al", "Al", "Al", "Ti", "Ti", "Ti", "Ti", "Al", "Al", "Al", "Al", "Al", "Al", "Al", "Al", "Ti", "Ti", "Ti", "Ti", "Al", "Al", "Al", "Al", "Al", "Al", "Al", "Al", "Ti", "Ti", "Ti", "Ti", "Al", "Al", "Al", "Al"], "cartesian_positions_angstrom": [[0.011, 0.422, -15.659], [-5.488, 6.572, -15.599], [-0.683, 4.22, -15.541], [-4.651, 2.918, -15.36], [-7.077, 4.001, -15.392], [-2.224, 1.819, -15.388], [-3.083, 5.396, -15.195], [1.566, 2.888, -15.306], [-5.123, 5.07, -13.562], [1.486, 5.082, -13.559], [-7.699, 5.688, -13.519], [-1.06, 5.786, -13.511], [-6.014, 8.052, -13.179], [-2.926, 3.213, -13.178], [-0.172, 2.653, -13.156], [-3.243, 7.578, -13.126], [-6.189, 8.099, -11.228], [-0.025, 3.042, -11.231], [-3.088, 3.183, -11.237], [-3.117, 8.017, -11.221], [3.1, 5.028, -11.217], [-0.022, 4.936, -11.204], [-6.203, 4.963, -11.187], [-3.109, 5.058, -11.172], [-7.752, 7.475, -10.375], [-1.53, 7.494, -10.362], [-1.572, 2.497, -10.339], [-4.677, 7.479, -10.32], [-7.751, 5.582, -10.296], [1.524, 5.58, -10.3], [-1.547, 5.606, -10.286], [-4.662, 5.587, -10.27], [1.553, 3.083, -8.548], [-4.654, 3.09, -8.537], [-1.558, 3.091, -8.532], [-4.658, 8.066, -8.519], [1.549, 4.979, -8.516], [-7.765, 4.988, -8.509], [-1.554, 4.989, -8.504], [-4.656, 4.984, -8.493], [-0.004, 0.602, -7.622], [0.0, 5.574, -7.615], [-6.212, 5.576, -7.612], [-3.103, 5.578, -7.609], [-0.0, 2.501, -7.641], [-3.102, 7.477, -7.632], [-6.216, 7.477, -7.632], [-3.106, 2.5, -7.63], [-3.105, 4.987, -5.824], [-3.106, 3.088, -5.829], [0.0, 4.985, -5.828], [0.0, 3.086, -5.834], [-6.212, 4.987, -5.825], [-3.104, 8.062, -5.83], [-0.001, 0.015, -5.83], [-6.213, 8.063, -5.83], [-4.659, 2.501, -4.931], [-1.553, 5.576, -4.931], [-1.553, 2.501, -4.931], [1.553, 5.576, -4.931], [-4.659, 7.475, -4.931], [-4.659, 5.576, -4.931], [1.553, 2.501, -4.931], [-7.765, 5.576, -4.931], [-1.553, 4.988, -3.138], [-1.553, 3.089, -3.138], [1.553, 4.988, -3.138], [1.553, 3.089, -3.138], [-4.659, 4.988, -3.138], [-4.659, 3.089, -3.138], [-7.765, 4.988, -3.138], [-4.659, 8.062, -3.138], [-3.106, 2.501, -2.242], [0.0, 5.576, -2.242], [0.0, 2.501, -2.242], [0.0, 0.602, -2.242], [-3.106, 7.475, -2.242], [-3.106, 5.576, -2.242], [-6.212, 7.475, -2.242], [-6.212, 5.576, -2.242], [0.0, 4.988, -0.448], [0.0, 3.089, -0.448], [0.0, 0.014, -0.448], [-6.212, 8.062, -0.448], [-3.106, 4.988, -0.448], [-3.106, 3.089, -0.448], [-6.212, 4.988, -0.448], [-3.106, 8.062, -0.448], [-1.553, 2.501, 0.448], [1.553, 5.576, 0.448], [1.553, 2.501, 0.448], [-7.765, 5.576, 0.448], [-4.659, 2.501, 0.448], [-1.553, 5.576, 0.448], [-4.659, 7.475, 0.448], [-4.659, 5.576, 0.448], [1.553, 4.988, 2.242], [1.553, 3.089, 2.242], [-7.765, 4.988, 2.242], [-4.659, 8.062, 2.242], [-1.553, 4.988, 2.242], [-1.553, 3.089, 2.242], [-4.659, 4.988, 2.242], [-4.659, 3.089, 2.242], [0.0, 2.501, 3.138], [0.0, 0.602, 3.138], [-6.212, 7.475, 3.138], [-6.212, 5.576, 3.138], [-3.106, 2.501, 3.138], [0.0, 5.576, 3.138], [-3.106, 7.475, 3.138], [-3.106, 5.576, 3.138], [0.0, 0.014, 4.931], [-6.212, 8.062, 4.931], [-6.212, 4.988, 4.931], [-3.106, 8.062, 4.931], [0.0, 4.988, 4.931], [0.0, 3.089, 4.931], [-3.106, 4.988, 4.931], [-3.106, 3.089, 4.931], [1.552, 2.5, 5.826], [-7.763, 5.575, 5.831], [-4.658, 7.474, 5.825], [-4.659, 5.574, 5.831], [-1.554, 2.502, 5.832], [1.552, 5.576, 5.832], [-4.658, 2.498, 5.829], [-1.552, 5.572, 5.836], [-4.658, 4.986, 7.632], [1.549, 4.99, 7.634], [-7.761, 4.99, 7.634], [-1.552, 4.987, 7.643], [-4.656, 8.064, 7.611], [1.553, 3.089, 7.614], [-4.658, 3.086, 7.617], [-1.557, 3.088, 7.624], [-6.208, 7.471, 8.496], [-3.107, 7.476, 8.508], [0.0, 2.502, 8.512], [-3.11, 2.493, 8.52], [0.001, 0.606, 8.523], [-3.11, 5.578, 8.536], [-6.206, 5.577, 8.54], [0.001, 5.57, 8.551], [-6.215, 8.074, 10.275], [-3.099, 8.092, 10.29], [-3.134, 3.092, 10.304], [0.014, 3.094, 10.3], [-6.229, 9.966, 10.325], [-3.123, 4.983, 10.344], [-6.188, 5.008, 10.366], [0.014, 4.988, 10.379], [-4.661, 7.543, 11.176], [-7.755, 7.45, 11.192], [-1.574, 7.424, 11.21], [-1.558, 2.54, 11.224], [-7.775, 5.53, 11.225], [-4.64, 5.669, 11.241], [-1.577, 5.529, 11.237], [1.576, 5.612, 11.233], [-7.896, 5.093, 13.132], [-1.724, 5.144, 13.163], [-4.484, 5.696, 13.183], [1.75, 5.559, 13.185], [-5.72, 3.297, 13.521], [0.063, 3.198, 13.528], [-3.17, 2.594, 13.568], [-6.675, 7.557, 13.572], [0.014, 5.372, 15.316], [-4.635, 7.88, 15.21], [-3.775, 4.306, 15.399], [0.688, 1.51, 15.404], [-6.203, 5.403, 15.373], [-2.234, 6.707, 15.555], [2.276, 4.081, 15.613], [-1.541, 2.906, 15.672], [-1.893, 4.812, 17.444], [-5.786, 3.574, 17.376], [-6.605, 7.204, 17.392], [-1.182, 1.005, 17.456], [-3.467, 2.319, 17.638], [-4.226, 6.056, 17.525], [-8.161, 4.736, 17.532], [0.388, 3.487, 17.645], [-3.867, 4.149, 19.503], [-4.644, 7.879, 19.468], [0.792, 1.661, 19.516], [0.015, 5.392, 19.55], [-2.313, 6.636, 19.505], [-6.196, 5.392, 19.46], [2.345, 4.149, 19.513], [-1.538, 2.905, 19.558], [-3.502, 2.25, 21.486], [-4.27, 5.974, 21.373], [-8.126, 4.804, 21.38], [0.432, 3.568, 21.492], [-5.84, 3.491, 21.561], [-6.552, 7.298, 21.572], [-1.128, 1.086, 21.642], [-1.946, 4.717, 21.626]]}}], "notes_on_the_results": {"notes": ["the search could add or remove atoms at the chemical potentials given, as if from a reservoir, and the interface energy includes what that gained; had the two crystals been their only source, with pure elements left over, the same cells would give 2.51 J/m², or less if those elements reacted in turn"]}, "run_times": ["structure search with the learned potential PET-MAD (200 atoms): 958 s on 16 vCPUs (AMD EPYC).", "r²SCAN relaxation in our DFT code (200 atoms): 426 s on 16 vCPUs (Intel Xeon).", "r²SCAN single point in our DFT code (200 atoms): 967 s on 16 vCPUs (Intel Xeon)."]}